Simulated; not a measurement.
{"formula": "K2AgCaBr5", "space_group": "Cmc2_1", "property": "relaxed structure and formation energy", "method": {"name": "r²SCAN+rVV10", "program": "dft"}, "notes": ["The hull is built from a list of measured and predicted phases of these elements, in the same method. Most of those were relaxed by a learned potential and then loosely by DFT, which in a few left the potential's cell as it was.", "In our tests the cohesive energies of 22 transition metals missed by 0.4 eV per atom on average, and a compound carries its elements' errors in proportion.", "A label such as K1 counts that element's sites, in the structure's order.", "The formation energy is relative to bcc K, fcc Ag, fcc Ca and solid Br₂.", "Our list of phases has no other structure of this formula, so none was compared.", "r²SCAN+rVV10 puts Cu's and Ag's filled d levels too high, so such a compound's gap is typically 1 to 2 eV too narrow, and can close."], "caution": "Some of these results are doubtful; see the notes after them.", "structure": {"cell": {"a": 4.329, "b": 18.586, "c": 13.65}, "sites": [["K", "4a", 0, 0.1088, 0], ["K", "4a", 0, 0.1293, 0.375], ["Ag", "4a", 0, 0.4762, 0.2333], ["Ca", "4a", 0, 0.2068, 0.6727], ["Br", "4a", 0, 0.055, 0.6303], ["Br", "4a", 0, 0.2851, 0.0289], ["Br", "4a", 0, 0.3059, 0.3154], ["Br", "4a", 0, 0.3609, 0.6844], ["Br", "4a", 0, 0.4953, 0.9184]], "relaxed_in": "r²SCAN+rVV10", "before_relaxation": {"source": "a calculated one from the Alexandria database", "space_group": "Cmc2_1", "cell": {"a": 4.408, "b": 19.293, "c": 14.172}, "sites": [["K", "4a", 0, 0.103, 0], ["K", "4a", 0, 0.1271, 0.3563], ["Ag", "4a", 0, 0.4499, 0.2315], ["Ca", "4a", 0, 0.2102, 0.6519], ["Br", "4a", 0, 0.0598, 0.6226], ["Br", "4a", 0, 0.2816, 0.0123], ["Br", "4a", 0, 0.3009, 0.2904], ["Br", "4a", 0, 0.3584, 0.6713], ["Br", "4a", 0, 0.4975, 0.9015]]}}, "values": {"formation_energy_eV_per_atom": -1.755, "energy_above_hull_meV_per_atom": 7, "cohesive_energy_eV_per_atom": 3.38, "band_gap_eV": 3.25, "gap_is_direct": true, "least_direct_gap_eV": 3.25, "density_g_per_cm3": 3.78, "volume_Å3_per_atom": 30.51, "magnetic_order": "none", "dimensions_of_bonding": 3, "is_polar": true, "nearest_neighbours_Å": {"Ag–Br": 2.58, "Ca–Br": 2.87, "K–Br": 3.22}, "neighbours": {"K1 and K2": "8 Br at 3.22 to 3.75 Å", "Ag": "5 Br (3 at 2.58 to 2.65 and 2 at 3.10 to 3.36 Å) [distorted AgBr₅ trigonal bipyramid]", "Ca": "6 Br at 2.87 to 2.93 Å [CaBr₆ octahedron, angles 84 to 96°]", "Br1": "2 Ag at 2.65 Å, 1 Ca at 2.88 Å and 2 K at 3.53 and 3.75 Å", "Br2": "2 Ca at 2.93 Å (95° apart) and 3 K (1 at 3.30 and 2 at 3.41 Å)", "Br3": "2 Ca at 2.92 Å (96° apart), 1 Ag at 3.36 Å and 3 K (1 at 3.38 and 2 at 3.68 Å)", "Br4": "1 Ca at 2.87 Å, 1 Ag at 3.10 Å and 4 K (2 at 3.37 and 2 at 3.39 Å)", "Br5": "1 Ag at 2.58 Å and 4 K at 3.22 Å"}, "lowest_mixture_of_other_formulas": [{"formula": "KCaBr3", "space_group": "Cmcm", "share_of_atoms": 0.556, "formation_energy_eV_per_atom": -2.205, "structure_is_from": "the Materials Project"}, {"formula": "AgBr", "space_group": "Fm-3m", "share_of_atoms": 0.222, "formation_energy_eV_per_atom": -0.436, "structure_is_from": "the Materials Project"}, {"formula": "KBr", "space_group": "Fm-3m", "share_of_atoms": 0.222, "formation_energy_eV_per_atom": -1.979, "structure_is_from": "the Materials Project"}], "energy_above_that_mixture_meV_per_atom": 7}, "notes_on_the_results": {"notes": ["DFT reaches this structure both by itself and after a learned potential has taken the relaxation's first steps. No distortion of lower symmetry was looked for, except any that an order of spins or orbitals brings, so the crystal may be unstable against one.", "The crystal's relaxation moved far from the starting structure.", "Through its 5 Br, Ag shares edges with 2 Ca, and corners with 2 Ag (Ag–Br–Ag 110°) and 1 Ca. Through its 6 Br, Ca shares edges with 2 Ag and 2 Ca, and a corner with 1 Ag. That count leaves out K.", "No moments survive from a start with parallel spins.", "The band gap is direct, at Γ."], "on_the_method": {"known_error": "On compounds with a large volume per atom in our tests, it missed measured formation enthalpies by 0.06 eV per atom and volumes by 1.7% on average. Its competing phases and elements may have used any of our builds. Put on one zero, their energies agreed within 0.13 meV per atom in nine of ten, but about one magnetic run in fifty ended in another state."}}, "run_times": {"relaxation_and_ground_state": ["The learned potential PET-MAD, first guess at the structure, which DFT may not use (18 atoms): 22 s on 4 vCPUs (Intel Xeon).", "r²SCAN+rVV10 single point, 2 runs (18 atoms, 20 k-points, spin-polarised): 41 to 53 s each on 4 vCPUs (Intel Xeon).", "r²SCAN+rVV10 single point (18 atoms, 80 k-points): 10 s on 16 vCPUs (Intel Xeon).", "r²SCAN+rVV10 relaxation (18 atoms, 20 k-points, 7 steps): 24 s on 16 vCPUs (Intel Xeon).", "r²SCAN+rVV10 relaxation (18 atoms, 10 k-points, 8 steps): 53 s on 4 vCPUs (Intel Xeon).", "r²SCAN+rVV10 single point with band energies (18 atoms, 20 k-points, bands at 54 k-points): 34 s on 16 vCPUs (Intel Xeon).", "r²SCAN+rVV10 single point with band energies (18 atoms, 20 k-points, bands at 5 k-points): 33 s on 4 vCPUs (Intel Xeon).", "Together these used 32 vCPU-minutes."]}}